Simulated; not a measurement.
{"formula": "Ca3PdGa3Si2", "space_group": "P-62m", "property": "relaxed structure and formation energy", "method": {"name": "r²SCAN", "program": "dft", "known_error": "On alloys and other crystals with few anions or none in our tests, it missed measured formation enthalpies by 0.05 eV per atom and volumes by 1.5% on average. Its competing phases and elements may have used any of our builds. Put on one zero, their energies agreed within 0.13 meV per atom in nine of ten, but about one magnetic run in fifty ended in another state."}, "notes": ["A learned potential took the relaxation's first steps, and DFT finished it. No distortion of lower symmetry was looked for, except any that an order of spins or orbitals brings, so the crystal may be unstable against one.", "The hull is built from a list of measured and predicted phases of these elements, in the same method. Most of those were relaxed by a learned potential and then loosely by DFT, which in a few left the potential's cell as it was.", "In our tests the cohesive energies of 22 transition metals missed by 0.4 eV per atom on average, and a compound carries its elements' errors in proportion.", "The states at the Fermi level are averaged over about 0.1 eV.", "Our list of phases has no other structure of this formula, so none was compared."], "structure": {"cell": {"a": 6.856, "c": 4.38}, "sites": [["Ca", "3f", 0.4225, 0, 0], ["Pd", "1a", 0, 0, 0], ["Ga", "3g", 0.7609, 0, 0.5], ["Si", "2d", "1/3", "2/3", 0.5]], "relaxed_in": "r²SCAN", "before_relaxation": {"source": "a calculated one from the Alexandria database", "space_group": "P-62m", "cell": {"a": 6.898, "c": 4.405}, "sites": [["Ca", "3f", 0.4236, 0, 0], ["Pd", "1a", 0, 0, 0], ["Ga", "3g", 0.7601, 0, 0.5], ["Si", "2d", "1/3", "2/3", 0.5]]}}, "values": {"formation_energy_eV_per_atom": -0.601, "energy_above_hull_meV_per_atom": 81, "cohesive_energy_eV_per_atom": 3.73, "band_gap_eV": 0.0, "states_at_fermi_level_per_eV_per_atom": 0.29, "unenhanced_sommerfeld_coefficient_mJ_per_K2_per_mol_of_atoms": 0.67, "density_g_per_cm3": 4.58, "volume_Å3_per_atom": 19.81, "magnetic_order": "none", "dimensions_of_bonding": 3, "is_polar": false, "nearest_neighbours_Å": {"Ga–Si": 2.67, "Pd–Ga": 2.74, "Ca–Pd": 2.9}, "neighbours": {"Ca": "1 Pd at 2.90 Å, 4 Si at 3.00 Å, 6 Ga (2 at 3.19 and 4 at 3.34 Å) and 4 Ca at 3.55 Å", "Pd": "6 Ga at 2.74 Å and 3 Ca at 2.90 Å", "Ga": "2 Si at 2.67 Å, 2 Pd at 2.74 Å, 2 Ga at 2.84 Å and 6 Ca (2 at 3.19 and 4 at 3.34 Å)", "Si": "3 Ga at 2.67 Å and 6 Ca at 3.00 Å"}, "shortest_distances_of_other_pairs_Å": {"Si–Si": 3.96}, "lowest_mixture_of_other_formulas": [{"formula": "CaGa2", "space_group": "P6_3/mmc", "share_of_atoms": 0.5, "formation_energy_eV_per_atom": -0.601, "structure_is_from": "the Materials Project"}, {"formula": "Ca2PdSi3", "space_group": "P6/mmm", "share_of_atoms": 0.356, "formation_energy_eV_per_atom": -0.733, "structure_is_by_analogy": true}, {"formula": "Ca4Pd4Si3", "space_group": "C2/c", "share_of_atoms": 0.082, "formation_energy_eV_per_atom": -0.845, "structure_is_from": "the Materials Project"}, {"formula": "Ca5Pd6Si6", "space_group": "Im-3m", "share_of_atoms": 0.063, "formation_energy_eV_per_atom": -0.836, "structure_is_by_analogy": true}], "energy_above_that_mixture_meV_per_atom": 81}, "notes_on_the_results": {"notes": ["The formation energy is relative to fcc Ca, fcc Pd (ferromagnetic in r²SCAN, unlike the real metal; the moments lower that metal by about 10 meV per Pd atom), α-Ga and diamond Si.", "No moments survive from a start with parallel spins."]}, "run_times": {"relaxation_and_ground_state": ["The learned potential PET-MAD, first guess at the structure, which DFT may not use (9 atoms): 12 s on 4 vCPUs (AMD EPYC).", "r²SCAN single point, 4 runs (9 atoms): from 9 s (200 k-points, light settings) to 16 s (539 k-points) on 4 vCPUs (AMD EPYC), summing to 54 s.", "r²SCAN relaxation, 2 runs (9 atoms): 12 s (324 k-points, 5 steps) and 12 s (539 k-points, 4 steps) on 16 vCPUs (AMD EPYC).", "r²SCAN single point with band energies (9 atoms, 324 k-points, bands at 130 k-points): 10 s on 16 vCPUs (AMD EPYC).", "Together these used 13 vCPU-minutes."]}}